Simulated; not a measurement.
{"formula": "Ti2Ir", "space_group": "I4/mmm", "property": "optical response and colour of a metal", "method": {"name": "r²SCAN", "program": "dft", "known_error": "In our tests on 21 metals, its reflectance near 633 nm missed the measured one by 4 percentage points in the median, but by 19 to 28 in copper, TiN and AuAl₂, and in an earlier test by 38 in VN."}, "notes": ["The spectrum is that of independent particles, without local fields or spin–orbit coupling. The free electrons' damping isn't calculated, but taken as 0.1 eV. The transitions between bands are smeared by 0.1 eV, and their lifetimes, which would smooth peaks and dips, are left out.", "A reflectance is a flat surface's at normal incidence, and the colour is that of its mirror reflection in daylight. They and ε are means over polarisations. The film is free-standing and has that mean ε, and the sunlight is AM1.5G. The sphere is far smaller than the wavelength, and a value for a range is a mean over photon energy.", "The lowest plasmon is taken as the first energy at which ε₁ rises through zero with an ε₂ under 2, or under 5 if that zero is sharp. The strongest peak of energy loss can lie far higher. Over 8 eV ε₁ often grazes zero, so the plasmon can be many eV wide, and another zero could have counted. Its energy hasn't been tested against measurement."], "caution": "The crystal's structure or ground state is in some doubt; see the notes after the results.", "structure": {"cell": {"a": 3.061, "c": 9.756}, "sites": [["Ti", "4e", 0, 0, 0.3378], ["Ir", "2a", 0, 0, 0]], "relaxed_in": "r²SCAN", "starting_structure": "a calculated one, made by putting other elements into a structure from the Materials Project or the Crystallography Open Database and relaxing it with the learned potential PET-OMat"}, "values": {"unscreened_plasma_energy_of_free_electrons_eV": 4.01, "least_unscreened_plasma_energy_over_polarisations_eV": 3.2, "polarisation_of_plasmon_and_onset": "across c", "lowest_plasmon_eV": 11.0, "interband_onset_eV": null, "reflectance_percent": {"450 nm": 56, "550 nm": 61, "633 nm": 57, "650 nm": 57}, "permittivity_at_633_nm": {"ε1": 10, "ε2": 32}, "interband_ε2": {"0.5 eV": 33, "0.75 eV": 41, "1 eV": 35, "1.25 eV": 35, "1.5 eV": 30, "2 eV": 33, "3 eV": 18, "5 eV": 13}, "colour_CIELAB": {"L*": 82, "a*": -3, "b*": 3, "C*": 5}, "sunlight_absorbed_by_an_opaque_piece_percent": 42, "daylight_through_a_10_nm_film_percent": 13, "width_of_hyperbolic_range_eV": 0.0, "absorption_of_a_small_sphere_in_water_um2_per_um3": {"400 to 700 nm": 10, "700 to 1350 nm": 3.4}, "mean_interband_ε2_from_800_to_2500_nm": 36}, "ground_state": {"method": "r²SCAN", "program": "dft", "energy_above_hull_meV_per_atom": 0, "magnetic_order": "none"}, "notes_on_the_results": {"notes": ["The DFT code found the electrons' ground state again for the spectrum, with its own PAW datasets, at the structure that an earlier build had relaxed. The spectrum's ε₁ includes, at each photon energy, the part from the empty bands above those that are summed, and from the atoms' cores where their datasets allow that.", "The free electrons' plasma energy is 4.01 eV (4.4 across c and 3.2 along c). The plasmon is given for light polarised across c, where the crystal conducts best. That polarisation's ε₁ first rises through zero at 0.52 eV, but with an ε₂ of 46 that is too damped to count as a plasmon. The lowest zero that is sharp, or has little loss, is the plasmon at 11.00 eV.", "Up to 8 eV, the mean ε₂ of the transitions between bands has local peaks of 43 at 0.7 eV and 22 at 4.1 eV. For light polarised across c, the ε₂ of the transitions between bands is already over 1 at 0.3 eV, the lowest energy that is looked at, so no onset is given. A clear window, in which it stays under 1 just above the plasmon, is looked for only where the plasmon lies under 5 eV.", "At 633 nm, depending on the polarisation, it reflects 58% across c and 56% along c, a contrast of 3 points by the unrounded values.", "The absorption of a small sphere of it in water has no strong, clear peak between 0.5 and 5 eV, but rises to 37 μm² per μm³ by 5 eV. The sphere's plasmon needs ε₁ near −3.5 and a small ε₂.", "From 2.21 eV to 3.48 eV, ε₁ is negative for one polarisation and positive for another, and that is the widest of several such stretches. But to count as hyperbolic it has to be larger in size than ε₂ in both, and no such range is 0.05 eV wide. Within that stretch it comes nearest at 2.49 eV, where ε is −6.0 + 26i across c and 6.1 + 26i along c.", "ε₁ only grazes zero at the plasmon of 11.00 eV, so a small change in ε₁ would remove that crossing. At energies just above the plasmon it stays under 0.02, and it turns negative again at 11.12 eV. Its widest positive stretch after that is from 14.12 eV to 19.29 eV.", "The remaining notes are on the crystal's structure and ground state.", "Learned potentials relaxed some other structures of this formula and put them higher, and DFT didn't calculate them, so one may still be lower."]}, "run_times": {"this_property": ["r²SCAN single point with independent-particle optics (3 atoms, 1,200 k-points, 30 empty bands, k·p interpolation between 300 of the k-points): 37 s on 16 vCPUs (Intel Xeon)."]}}